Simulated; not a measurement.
{"formula": "Li3CuNp2Se6", "space_group": "C2/m", "property": "band gap", "method": {"name": "HSE06, without phonons or spin–orbit coupling", "program": "dft", "known_error": "We have no test on such magnets, and in our tests on four magnetic dioxides of actinides HSE06 missed the measured gap by 0.3 eV on average."}, "notes": ["Whether the gap is direct is judged in the zone of the magnetic cell, which is twice as large as the crystal's primitive cell and folds its bands.", "HSE06 with spin–orbit coupling isn't set up here for magnets.", "Spin–orbit coupling, which is left out, splits a partly filled f shell, and may change this gap markedly.", "The remaining notes are on the crystal's structure and ground state.", "A partly filled 5f shell has several states in r²SCAN, and a calculation can end in one that is up to 0.1 eV per atom above the lowest, with another gap and another ranking of the magnetic orders.", "The ground state's moments on neptunium are the spins alone, without the orbital moments that spin–orbit coupling brings. The real moments on neptunium, and their order, may be quite different, or they may vanish.", "r²SCAN puts the filled 5f levels of neptunium too high and the empty ones too low, so the real gap may be much wider than r²SCAN's.", "r²SCAN can choose the wrong magnetic order, or give one to a crystal that really has none."], "caution": "Some of these results are doubtful; see the notes after them.", "values": {"band_gap_eV": 1.54, "gap_type": "indirect", "least_direct_gap_eV": 1.57, "band_gap_with_spin_orbit_eV": null}, "structure": {"cell": {"a": 6.896, "b": 11.956, "c": 6.861, "beta": 109.52}, "sites": [["Li", "2a", 0, 0, 0], ["Li", "4g", 0, 0.3326, 0], ["Cu", "2d", 0, 0.5, 0.5], ["Np", "4h", 0, 0.1666, 0.5], ["Se", "4i", 0.2549, 0, 0.7493], ["Se", "8j", 0.2469, 0.3359, 0.7493]], "relaxed_in": "r²SCAN", "starting_structure": "a calculated one from the Alexandria database"}, "ground_state": {"method": "r²SCAN", "program": "dft", "energy_above_hull_meV_per_atom": 59, "band_gap_eV": 0.63, "magnetic_order": "antiferromagnetic"}, "notes_on_the_results": {"notes": ["HSE06's state is the lower of two that were found with the d or f orbitals filled differently, by 8 meV per atom."]}, "run_times": {"this_property": ["HSE06 single point with band energies, 2 runs (24 atoms, 18 k-points, bands at 8 k-points, spin-polarised): 7.9 to 13 min each on 32 vCPUs (Intel Xeon).", "PBEsol+U single point, with its SCF unconverged (24 atoms, 9 k-points, spin-polarised): 86 s on 4 vCPUs (Intel Xeon).", "PBEsol+U single point, 2 runs (24 atoms, 9 k-points, spin-polarised): 36 s to 6.3 min each on 4 vCPUs (Intel Xeon).", "PBEsol+U search for the lowest filling of the orbitals (24 atoms, 9 k-points, spin-polarised, light settings): 7.7 min on 4 vCPUs (Intel Xeon).", "Together these used 12 vCPU-hours."]}}